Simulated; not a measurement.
{"formula": "Ni3Pd2", "space_group": "R-3m", "property": "magnetic ground state among collinear orders", "method": {"name": "r²SCAN", "program": "dft", "known_error": "On metals of V to Ni other than oxides and halides in our tests, it told rightly whether a magnet has a net moment or is an antiferromagnet in 82 of 96, made strong magnets' net moments 14% too large on average, and gave moments to 13 of 22 that have no magnetic order. Its competing phases and elements may have used any of our builds. Put on one zero, their energies agreed within 0.13 meV per atom in nine of ten, but about one magnetic run in fifty ended in another state."}, "notes": ["The moments are spins alone, and a site's is that within a sphere whose radius is about 0.4 of its atom's shortest bond.", "A label such as Ni1 counts that element's sites, in the structure's order.", "Plain r²SCAN's moments in the antiferromagnetic metals that we tested were about right where the measured ones are large, but 1 to 2 μB too high where those are about 2 μB or less. Plain r²SCAN also gives moments, small or large, to many metals that have no magnetic order."], "caution": "Some of these results are doubtful; see the notes after them.", "values": {"magnetic_order": "antiferromagnetic", "kind_of_order_is_decided_in_this_method": false, "net_moment_μB_per_formula_unit": 0.0, "site_moments_μB": {"Ni1": [0.79, -0.79], "Ni2": [1.01, -1.01], "Pd": [0.21, -0.21]}, "list_of_orders": [{"order": "the ground state's order (spins opposed in none of the Ni1–Ni2 pairs at 2.44 Å, all of the Ni2–Ni2 pairs at 6.65 Å and none at 6.67 Å)", "energy_meV_per_magnetic_atom": -4.9}, {"order": "parallel spins", "energy_meV_per_magnetic_atom": 0}, {"order": "spins opposed in half of the Ni1–Ni2 pairs at 2.44 Å, all of the Ni2–Ni2 pairs at 6.65 Å and all at 6.67 Å", "energy_meV_per_magnetic_atom": 45}]}, "structure": {"cell": {"a": 2.64, "c": 31.405}, "sites": [["Ni", "3a", 0, 0, 0], ["Ni", "6c", 0, 0, 0.3949], ["Pd", "6c", 0, 0, 0.2048]], "relaxed_in": "r²SCAN", "starting_structure": "a calculated one from the Alexandria database"}, "ground_state": {"method": "r²SCAN", "program": "dft", "energy_above_hull_meV_per_atom": 77}, "notes_on_the_results": {"notes": ["By their coarse meshes of k-points, the list's energies can be several meV off.", "The magnetic order is undecided, since the lowest states are too close to rank with confidence. One of them has a net moment of 3.1 μB per formula unit, and the values are for another. Spins are parallel out to 6.40 Å, and opposed in all of the Ni2–Ni2 pairs at 6.60 Å and in none at 6.72 Å. The spins form (001) layers 1.9 to 6.6 Å apart, three up and three down.", "This is the lowest state found from 11 collinear starts. The list's distances and energies, per Ni, are from rougher runs with fewer k-points, on the structure relaxed from parallel spins. With the two compared states relaxed and with the full k-points, this state lies 1.0 meV per Ni below parallel spins. The list leaves out further states, from +51 up."]}}